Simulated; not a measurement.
{"formula": "V3S4", "space_group": "P6_3/m", "property": "surface energy and work function", "of": {"face": "(0 0 0 1)", "termination": "V3S4, with V3S4 at 1.71 Å beneath it as cut"}, "method": {"name": "r²SCAN on a slab", "program": "dft", "known_error": "In our r²SCAN tests on four faces of Fe and Ni, work functions were 0.25 to 1.0 eV too low, and Fe's mean surface energy matched measurement; other magnets' are untested."}, "notes": ["The slab was started in the crystal's magnetic order, and no other was tried at the face.", "The surface stress is rough: in our test on one face of a metal, it went from 0.8 to 1.9 N/m with the mesh and the thickness.", "The moments are sizes, for each element's outermost atoms, however deep those lie. Each is within a sphere whose radius is about 0.4 of its atom's shortest bond, so a change in that bond at the face changes the value by that alone.", "The cut breaks 16.0 V–S (2.36 to 2.51 Å) and 4.0 V–V (3.09 to 3.13 Å) bonds per nm², for the two new faces together.", "The slab is bare and stoichiometric. A learned potential (PET-OMat) chose its cut and starting positions, from which r²SCAN relaxed it. A reconstruction may have been missed, and no other thickness was tried.", "The remaining notes are on the crystal's structure and ground state.", "A real form can lie above another if it is made at high pressure or temperature. DFT can also misrank two forms, as r²SCAN puts rutile above anatase, and hcp Co above bcc.", "r²SCAN can give a metal moments that are too large, or that the real one lacks, and can choose the wrong order.", "r²SCAN's large moments on V made several metals' volumes over 5% too large in our tests."], "caution": "Some of these results are doubtful; see the notes after them.", "structure": {"cell": {"a": 9.297, "c": 3.442}, "sites": [["V", "6h", 0.4857, 0.1306, 0.25], ["S", "2c", "1/3", "2/3", 0.25], ["S", "6h", 0.3551, 0.3091, 0.25]], "relaxed_in": "r²SCAN", "starting_structure": "a measured one from the Crystallography Open Database", "slab": {"atoms": 112, "thickness_A": 13.8, "surface_cell": {"a": 9.31, "b": 16.08, "gamma": 90.5}}}, "values": {"surface_energy_J_per_m2": 0.87, "work_function_eV": null, "tensile_surface_stress_averaged_over_directions_N_per_m": 0.0, "outer_atoms_move_out_from_slab_middle_A": {"V": -0.4, "S": {"least": 0.0, "greatest": 0.4}}, "moment_within_spheres_of_topmost_atoms_μB": {"V": 1.49}, "their_moment_within_spheres_in_the_crystal_μB": {"V": 1.65}}, "ground_state": {"method": "r²SCAN", "program": "dft", "energy_above_hull_meV_per_atom": 47, "magnetic_order": "antiferromagnetic"}, "notes_on_the_results": {"notes": ["The crystal has next to no gap, but the slab has one of 0.26 eV, and its Fermi level is taken at the middle of that. So its levels are unreliable, and aren't given as values.", "Another cut of this face gives 0.86 J/m².", "The remaining notes are on the crystal's structure and ground state.", "Its volume ends 8% larger than in the measured structure from which it began, which is beyond the usual error.", "The crystal lies 47 meV per atom above another structure of this formula, a measured one (COD 1537894) in space group C2/m.", "A non-collinear magnetic order, of which none was calculated, is likely to be lower.", "In its magnetic order, a distortion strains the crystal by up to 0.8% and shifts atoms by up to 0.04 Å, which is averaged out in the structure that is given.", "The ground state's bands, in r²SCAN, touch or overlap only slightly, and that functional can close a real gap."]}, "run_times": {"this_property": ["The learned potential PET-OMat, first guess at the structure, which DFT may not use (28 atoms): 11 s on 4 vCPUs (Intel Xeon).", "The learned potential PET-OMat, screening and relaxations of candidate slabs, 5 runs: from 11 s (at most 96 atoms) to 5.3 min (at most 155 atoms, 5 faces) on 16 vCPUs (AMD EPYC), summing to 12 min.", "r²SCAN relaxation in a fixed cell, 3 runs (spin-polarised, cell with vacuum): from 39 min (56 atoms, 24 k-points, 5 steps) to 93 min (84 atoms, 18 k-points, 8 steps) on 16 vCPUs (AMD EPYC), summing to 3.1 h.", "r²SCAN relaxation in a fixed cell, 2 runs (112 atoms, 12 k-points, spin-polarised, cell with vacuum, 7 steps): 57 min each on 32 vCPUs (AMD EPYC).", "r²SCAN single point, 5 runs (spin-polarised): from 4.9 min (28 atoms, 432 k-points) to 43 min (56 atoms, 48 k-points, cell with vacuum) on 16 vCPUs (AMD EPYC), summing to 1.8 h.", "r²SCAN single point, 3 runs (spin-polarised, cell with vacuum): from 17 min (84 atoms, 32 k-points) to 59 min (112 atoms, 24 k-points) on 32 vCPUs (AMD EPYC), summing to 2.0 h.", "r²SCAN single point with band energies, 2 runs (spin-polarised, cell with vacuum): 23 min (84 atoms, 32 k-points, bands at 17 k-points) and 62 min (112 atoms, 24 k-points, bands at 14 k-points) on 32 vCPUs (AMD EPYC).", "Together these used 252 vCPU-hours.", "These runs were for 5 cuts of its faces together."]}}